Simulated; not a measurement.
{"formula": "PbCd3Cl8", "space_group": "R-3m", "property": "Bader charges", "method": {"name": "r²SCAN+rVV10, with Bader's analysis of the density", "program": "our DFT code", "known_error": "In our tests on over 100 crystals, our DFT code's and VASP's mean charges of an element differed by 0.01 e in the median, and by about 0.3 e at most, in perchlorates, where our DFT code's match a calculation with all the electrons."}, "notes": ["A Bader charge is not an oxidation state: in a salt it's usually smaller, and in an alloy it also counts how the atoms share the space.", "Our own script averages the atoms' charges, and gives any maximum of the density on a bond between two like atoms of a non-metal or metalloid to those atoms.", "The values leave out spin–orbit coupling.", "The remaining notes are on the crystal's structure and ground state.", "Without spin–orbit coupling, the gap in r²SCAN+rVV10 of a halide of Tl or Pb is typically about 10% too narrow."], "structure": {"cell": {"a": 7.932, "c": 17.314}, "sites": [["Pb", "3a", 0, 0, 0], ["Cd", "9e", 0.5, 0, 0], ["Cl", "6c", 0, 0, 0.2509], ["Cl", "18h", 0.1538, 0.8462, 0.5833]], "relaxed_in": "r²SCAN+rVV10", "starting_structure": "a calculated one from the Alexandria database"}, "values": {"mean_charges_e": {"Pb": 1.32, "Cd": 1.22, "Cl": -0.62}, "mean_basin_volumes_Å3": {"Pb": 23.3, "Cd": 16.2, "Cl": 29.9}}, "ground_state": {"method": "r²SCAN+rVV10", "program": "our DFT code", "energy_above_hull_meV_per_atom": 41, "magnetic_order": "none"}, "run_times": {"this_property": ["Our DFT code, r²SCAN+rVV10 single point with Bader charges (12 atoms, 5×5×5 k-mesh): 19 s on 4 vCPUs (Intel Xeon)."]}}